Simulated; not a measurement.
{"formula": "Nb6Mo5Ru", "space_group": "Immm", "property": "Mössbauer parameters", "of": {"nucleus": "99Ru"}, "method": {"name": "r²SCAN", "program": "dft", "known_error": "In our tests its isomer shifts missed 11 measured ones by 0.06 mm/s on average, of a range of 1.9."}, "notes": ["The parameters are for atoms at rest. Velocities are for the γ ray of 89.4 keV. The coupling is eQVzz, for the excited level's tabulated quadrupole moment Q of +231 mb (Stone, IAEA, INDC(NDS)-0833, 2021).", "The isomer shift is against Ru metal, from the density at the nucleus by a straight line that is fitted to the measured shifts of 11 sites. Four of those are complex ions, which we calculated in salts of our own choice. We haven't compared this nucleus's calculated couplings with measured ones."], "caution": "Some of these results are doubtful; see the notes after them.", "values": {"sites": {"Ru": {"isomer_shift_mm_per_s": 0.06, "quadrupole_coupling_mm_per_s": 0.02}}}, "structure": {"cell": {"a": 4.538, "b": 6.415, "c": 13.621}, "sites": [["Nb", "4g", 0, 0.2498, 0], ["Nb", "8l", 0, 0.25, 0.3337], ["Mo", "2b", 0, 0.5, 0.5], ["Mo", "4i", 0, 0, 0.1666], ["Mo", "4j", 0.5, 0, 0.3346], ["Ru", "2c", 0.5, 0.5, 0]], "relaxed_in": "r²SCAN", "starting_structure": "a calculated one from the Alexandria database"}, "ground_state": {"method": "r²SCAN", "program": "dft", "energy_above_hull_meV_per_atom": 0, "magnetic_order": "none"}, "notes_on_the_results": {"notes": ["At Ru, a coarser mesh of k-points changes the quadrupole coupling by 0.01 mm/s.", "So its gradient, in 10²¹ V/m², isn't given as a value: Vzz = +0.30 along b and η = 0.83.", "By Löwdin's projections, Ru's d orbitals hold 7.25 electrons, and dxy + dx²−y² − (dxz + dyz)/2 − dz² is 0.00, with z along the axis of Vzz. These counts move charge from anions to cations, so they compare only between sites with like neighbours, and to about 0.03 electron. A positive imbalance makes Vzz more positive, but uneven p orbitals, which aren't counted, often outweigh it."]}, "run_times": {"this_property": ["r²SCAN single point with electric field gradients, 2 runs (12 atoms): 9 s (480 k-points) and 19 s (960 k-points) on 16 vCPUs (AMD EPYC).", "r²SCAN single point (12 atoms, 480 k-points): 13 s on 16 vCPUs (AMD EPYC).", "Together these used 11 vCPU-minutes."]}}